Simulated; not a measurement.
{"formula": "Sr3Si0.125Ge0.875O", "space_group": "Pnma", "property": "random alloy", "of": {"alloy": "Sr3Si1-xGexO", "x": 0.875}, "method": {"name": "r²SCAN+rVV10 on a special quasirandom cell of 120 atoms, at 0 K and without the entropy of mixing; the gap is HSE06's without spin–orbit coupling, self-consistent on one k-point, plus what a dense mesh adds in the end members, and with degenerate band edges averaged", "program": "The DFT code, and icet 4.0 for the arrangement", "known_error": "In our tests on 27 semiconductors to which it gave under 1 eV, HSE06 missed the measured gap by 0.2 eV on average."}, "notes": ["In our tests two codes' mixing energies differed by up to 1.3 meV per atom, which here would be 0.06 eV in the interaction parameter.", "The cell holds only 3 Si atoms, so it is a rough stand-in for a random alloy, above all for the bowing."], "values": {"band_gap_eV": 0.71, "band_gap_with_spin_orbit_eV": 0.67, "gap_type": "direct", "valence_top_at": "Γ", "conduction_bottom_at": "Γ", "bowing_at_this_x_eV": 0.11, "end_members_gaps_in_this_structure_eV": {"Sr3SiO": 0.7, "Sr3GeO": 0.73}, "mixing_energy_meV_per_atom": 0.0, "interaction_parameter_eV_per_shared_site": 0.0, "formation_energy_eV_per_atom": -1.624, "density_g_per_cm3": 4.52, "volume_Å3_per_atom": 25.41, "volume_above_vegards_law_percent": 0.0}, "structure": {"cell": {"a": 7.107, "b": 10.056, "c": 7.11}, "sites": [["Sr", "4c", 0.0069, 0.25, 0.057], ["Sr", "8d", 0.224, 0.0294, 0.7237], [{"Si": 0.125, "Ge": 0.875}, "4c", 0.4814, 0.25, -0.0044], ["O", "4a", 0, 0, 0]], "relaxed_in": "r²SCAN+rVV10", "starting_structure": "one between the relaxed Sr3SiO and Sr3GeO, both begun in the structure of Sr3SiO, which is a measured one from the Crystallography Open Database"}, "ground_state": {"method": "r²SCAN+rVV10", "program": "dft", "energy_above_hull_meV_per_atom": 0}, "notes_on_the_results": {"notes": ["The gap with spin–orbit coupling is HSE06's, less the 0.04 eV that the coupling takes from r²SCAN+rVV10's gap in this cell.", "The structure is the supercell's average, in Sr3SiO's symmetry, and the atoms lie up to 0.01 Å from its sites. A learned potential took the relaxation's first steps, and DFT finished it.", "The formation energy is relative to fcc Sr (ferromagnetic in r²SCAN+rVV10, unlike the real metal; the moments lower that metal by about 8 meV per Sr atom), diamond Ge, diamond Si and O₂ molecules."]}, "run_times": {"this_property": ["r²SCAN+rVV10 single point (20 atoms, 24 k-points, spin-polarised): 26 s on 4 vCPUs (AMD EPYC).", "r²SCAN+rVV10 single point (20 atoms, 72 k-points): 9 s on 16 vCPUs (AMD EPYC).", "r²SCAN+rVV10 relaxation (20 atoms, 36 k-points, 5 steps): 12 s on 16 vCPUs (AMD EPYC).", "r²SCAN+rVV10 single point with band energies, 2 runs (20 atoms, 54 k-points): 6 s (bands at 5 k-points) and 16 s (bands at 74 k-points) on 16 vCPUs (AMD EPYC).", "The learned potential PET-MAD, first guess at the structure, which DFT may not use (20 atoms): 14 s on 4 vCPUs (AMD EPYC).", "r²SCAN+rVV10 single point, 3 runs (20 atoms): from 33 s (48 k-points) to 52 s (24 k-points, spin-polarised) on 4 vCPUs (Intel Xeon), summing to 2.0 min.", "r²SCAN+rVV10 single point (20 atoms, 72 k-points): 11 s on 16 vCPUs (Intel Xeon).", "r²SCAN+rVV10 relaxation, 2 runs: 16 s (20 atoms, 36 k-points, 5 steps) and 5.5 min (120 atoms, 2×2×2 k-mesh, 4 steps) on 16 vCPUs (Intel Xeon).", "r²SCAN+rVV10 single point with band energies, 3 runs: from 6 s (20 atoms, 54 k-points, bands at 5 k-points) to 58 s (120 atoms, 1 k-point, bands at 1 k-point) on 16 vCPUs, summing to 89 s.", "r²SCAN+rVV10 single point with band energies, 2 runs (20 atoms, 6 k-points, bands at 1 k-point): 12 to 16 s each on 4 vCPUs (Intel Xeon).", "The learned potential PET-MAD, relaxations of the shaken end members, with the choice of their supercell (120 atoms): 42 s on 4 vCPUs (Intel Xeon).", "HSE06 single point with band energies, 2 runs (20 atoms, 32 k-points, bands at 1 k-point): 41 to 52 s each on 32 vCPUs (Intel Xeon).", "HSE06 single point with band energies, 2 runs (20 atoms, 6 k-points, bands at 1 k-point): 42 to 66 s each on 16 vCPUs (Intel Xeon).", "icet and the learned potential PET-MAD, search for a special quasirandom structure, and its relaxation to start DFT from (120 atoms): 52 s on 4 vCPUs (AMD EPYC).", "r²SCAN+rVV10+SOC single point with band energies, 3 runs (bands at 1 k-point): from 12 s (20 atoms, 6 k-points) to 4.0 min (120 atoms, 1 k-point) on 16 vCPUs (Intel Xeon), summing to 4.5 min.", "HSE06 single point with unfolded bands (120 atoms, 1 k-point, bands at 1 k-point): 61 min on 32 vCPUs (Intel Xeon).", "Together these used 38 vCPU-hours.", "Its runs, timed or not, include those on its pure end members."]}}